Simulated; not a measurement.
{"formula": "Na2Sn(CO3)(SO4)", "space_group": "P2_1/m", "property": "orbital make-up of the electronic states", "method": {"name": "r²SCAN, with Löwdin's projections of the states", "program": "our DFT code", "known_error": "In our tests on 61 crystals, our DFT code and VASP agreed within 0.05 eV on a centre and 1 point on a share nine times in ten, but another choice of orbitals often changes a share by 10 to 60% of itself, and typically moves a centre by 0.1 eV, or by 0.3 for an early metal's d and 0.7 for a metal's p."}, "notes": ["Our DFT code projects the states on free atoms' orbitals, made orthogonal by Löwdin's method, and our own script averages over energy, so counts and shares are approximate.", "A shell's centre is the mean energy of the middle 80% of its filled states, over all its element's atoms, and its marks are the means around their 10% and 90% points. Its count includes its share of the bonds, so a formally empty shell has one too.", "What a shell has below the lowest energy that is counted, as in the 2s bands of N, O and F, is left out, so its count can be short.", "Energies are from the valence-band top, and states are counted down to −12 eV, or −17 for Sn 5s. A shell may have gaps between its marks, so its centre is a mean and needn't be a level. Weight in a distant band can pull a mark far out, and the centre too.", "The shares of the highest filled and the lowest empty state are means over any states that are degenerate with them. Those within 0.3 eV can differ, since a flatter band nearby can outweigh that state.", "The rest of the states lies in shells that aren't named, such as most elements' outer s, or in no orbital, as between the atoms. Most metals' empty p shells aren't projected on, so their neighbours' counts and shares take in part of that weight.", "These states are calculated without spin–orbit coupling, which would split Sn 5p.", "The remaining notes are on the crystal's structure and ground state.", "The gap in r²SCAN is typically 20 to 30% too narrow, by our tests."], "structure": {"cell": {"a": 5.422, "b": 6.932, "c": 9.416, "beta": 91.43}, "sites": [["Na", "4f", 0.2694, 0.0077, 0.1975], ["Sn", "2e", 0.2033, 0.25, 0.6137], ["C", "2e", 0.224, 0.25, 0.899], ["S", "2e", 0.7653, 0.25, 0.3764], ["O", "2e", 0.0196, 0.25, 0.8205], ["O", "2e", 0.222, 0.25, 0.0311], ["O", "2e", 0.4272, 0.25, 0.8265], ["O", "2e", 0.5128, 0.25, 0.3173], ["O", "2e", 0.7641, 0.25, 0.5352], ["O", "4f", 0.0972, 0.5776, 0.6727]], "relaxed_in": "r²SCAN", "starting_structure": "a calculated one from the Materials Project"}, "values": {"filled_shells": {"Sn 5s": {"electrons_per_atom": 1.8, "centre_eV": -3.5, "lower_mark_eV": -8.5, "upper_mark_eV": -0.3}, "Sn 5p": {"electrons_per_atom": 1.1, "centre_eV": -3.74, "lower_mark_eV": -8.5, "upper_mark_eV": -0.4}, "C 2p": {"electrons_per_atom": 1.4, "centre_eV": -6.46, "lower_mark_eV": -7.0, "upper_mark_eV": -6.0}, "S 3p": {"electrons_per_atom": 1.2, "centre_eV": -7.3, "lower_mark_eV": -8.0, "upper_mark_eV": -5.3}, "O 2p": {"electrons_per_atom": 4.9, "centre_eV": -3.94, "lower_mark_eV": -7.8, "upper_mark_eV": -1.5}}, "shares_within_0.3_eV_of_the_valence_band_top_percent": {"O 2p": 47, "Sn 5s": 38, "Sn 5p": 12, "the rest": 3}, "shares_within_0.3_eV_of_the_conduction_band_bottom_percent": {"Sn 5p": 68, "O 2p": 8, "C 2p": 3, "Sn 5s": 1, "S 3p": 1, "the rest": 19}, "shares_of_the_highest_filled_state_percent": {"O 2p": 47, "Sn 5s": 39, "Sn 5p": 11, "the rest": 2}, "shares_of_the_lowest_empty_state_percent": {"Sn 5p": 73, "O 2p": 8, "C 2p": 2, "the rest": 17}}, "ground_state": {"method": "r²SCAN", "program": "our DFT code", "energy_above_hull_meV_per_atom": 88, "magnetic_order": "none"}, "run_times": {"this_property": ["Our DFT code, r²SCAN single point with density of states (24 atoms, 60 k-points, 480-point k-mesh for the density of states): 23 s on 16 vCPUs (AMD EPYC)."]}}